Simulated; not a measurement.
{"formula": "La3YIn", "space_group": "Cmcm", "property": "relaxed structure and formation energy", "method": {"name": "r²SCAN", "program": "dft", "known_error": "On alloys and other crystals with few anions or none in our tests, it missed measured formation enthalpies by 0.05 eV per atom and volumes by 1.5% on average. Its competing phases and elements may have used any of our builds. Put on one zero, their energies agreed within 0.13 meV per atom in nine of ten, but about one magnetic run in fifty ended in another state."}, "notes": ["A learned potential took the relaxation's first steps, and DFT finished it. No distortion of lower symmetry was looked for, except any that an order of spins or orbitals brings, so the crystal may be unstable against one.", "The hull is built from a list of measured and predicted phases of these elements, in the same method. Most of those were relaxed by a learned potential and then loosely by DFT, which in a few left the potential's cell as it was.", "In our tests the cohesive energies of 22 transition metals missed by 0.4 eV per atom on average, and a compound carries its elements' errors in proportion.", "The states at the Fermi level are averaged over about 0.1 eV.", "A label such as La1 counts that element's sites, in the structure's order.", "The formation energy is relative to double hcp La, hcp Y (ferromagnetic in r²SCAN, unlike the real metal; the moments lower that metal by about 40 meV per Y atom) and tetragonal In.", "Our list of phases has no other structure of this formula, so none was compared."], "values": {"formation_energy_eV_per_atom": -0.253, "energy_above_hull_meV_per_atom": 60, "cohesive_energy_eV_per_atom": 3.92, "band_gap_eV": 0.0, "states_at_fermi_level_per_eV_per_atom": 1.37, "unenhanced_sommerfeld_coefficient_mJ_per_K2_per_mol_of_atoms": 3.24, "density_g_per_cm3": 6.34, "volume_Å3_per_atom": 32.49, "magnetic_order": "none", "list_of_orders": [{"order": "parallel spins", "energy_meV_per_magnetic_atom": -1.0}, {"order": "no moments", "energy_meV_per_magnetic_atom": 0}], "dimensions_of_bonding": 3, "is_polar": false, "nearest_neighbours_Å": {"Y–In": 3.46, "La–La": 3.47}, "neighbours": {"La1": "8 La (4 at 3.47, 2 at 3.71 and 2 at 3.89 Å), 2 Y at 3.66 Å and 2 In at 3.69 Å [cuboctahedron]", "La2": "4 La at 3.47 Å, 4 In (2 at 3.54 and 2 at 3.63 Å) and 4 Y (2 at 3.56 and 2 at 3.65 Å) [cuboctahedron]", "La3": "8 La (4 at 3.47, 2 at 3.89 and 2 at 4.08 Å), 2 Y at 3.50 Å and 2 In at 3.51 Å [cuboctahedron]", "Y": "4 In at 3.46 Å and 8 La at 3.50 to 3.66 Å [cuboctahedron]", "In": "4 Y at 3.46 Å and 8 La at 3.51 to 3.69 Å [cuboctahedron]"}, "lowest_mixture_of_other_formulas": [{"formula": "La3In", "space_group": "P6_3/mmc", "share_of_atoms": 0.8, "formation_energy_eV_per_atom": -0.392, "structure_is_by_analogy": true}, {"formula": "Y", "share_of_atoms": 0.2}], "energy_above_that_mixture_meV_per_atom": 60}, "structure": {"cell": {"a": 4.891, "b": 27.085, "c": 4.905}, "sites": [["La", "4c", 0, 0.0515, 0.25], ["La", "4c", 0, 0.2522, 0.25], ["La", "4c", 0, 0.4398, 0.25], ["Y", "4c", 0, 0.6523, 0.25], ["In", "4c", 0, 0.8467, 0.25]], "relaxed_in": "r²SCAN", "before_relaxation": {"source": "a calculated one from the Alexandria database", "space_group": "Cmcm", "cell": {"a": 4.951, "b": 26.452, "c": 4.941}, "sites": [["La", "4c", 0, 0.0535, 0.25], ["La", "4c", 0, 0.2504, 0.25], ["La", "4c", 0, 0.4423, 0.25], ["Y", "4c", 0, 0.6523, 0.25], ["In", "4c", 0, 0.847, 0.25]]}}, "notes_on_the_results": {"notes": ["The La₃In in the mixture lies 6 meV per atom below a measured form, which is in space group Pm-3m (COD 1538828).", "This is the lowest state found from ten collinear starts. The list's distances and energies, per La or Y atom, are from rougher runs with fewer k-points, on the structure relaxed from parallel spins. With the two compared states relaxed and with the full k-points, the lowest of them loses its moments."]}, "run_times": {"relaxation_and_ground_state": ["The learned potential PET-MAD, first guess at the structure, which DFT may not use (10 atoms): 17 s on 4 vCPUs (AMD EPYC).", "r²SCAN single point, 20 runs (10 atoms): from 12 s (100 k-points, light settings) to 2.7 min (100 k-points, spin-polarised, light settings) on 4 vCPUs (AMD EPYC), summing to 19 min.", "r²SCAN single point, 4 runs (10 atoms, 280 k-points, spin-polarised): 31 to 47 s each on 16 vCPUs (AMD EPYC), summing to 2.6 min.", "r²SCAN relaxation (10 atoms, 120 k-points, 6 steps): 18 s on 16 vCPUs (AMD EPYC).", "r²SCAN single point with band energies (10 atoms, 160 k-points, bands at 150 k-points): 17 s on 16 vCPUs (AMD EPYC).", "Together these used 2.1 vCPU-hours."]}}